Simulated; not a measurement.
{"formula": "WMoTe3Se", "space_group": "P-6m2", "property": "electronic permittivity and Born charges", "method": {"name": "HSE06 perturbation theory, with the ions held, on the structure from r²SCAN+rVV10", "program": "dft", "known_error": "In our tests of HSE06 on 19 crystals without moments, the electronic permittivity was typically 2% from the measured one, and at worst 35% too low."}, "notes": ["The structure's stability wasn't tested in HSE06.", "The remaining notes are on the crystal's structure and ground state.", "The ground state's two gaps alone don't show whether spin–orbit coupling has inverted the bands.", "With spin–orbit coupling a gap in r²SCAN+rVV10 is usually too narrow, unless the bands are inverted, so it needn't be nearer the real one than the gap without."], "caution": "Some of these results are doubtful; see the notes after them.", "structure": {"cell": {"a": 3.474, "c": 27.927}, "sites": [["W", "1a", 0, 0, 0], ["W", "1b", 0, 0, 0.5], ["Mo", "2h", "1/3", "2/3", 0.2433], ["Te", "2g", 0, 0, 0.1782], ["Te", "2g", 0, 0, 0.3085], ["Te", "2h", "1/3", "2/3", 0.4346], ["Se", "2h", "1/3", "2/3", 0.0576]], "relaxed_in": "r²SCAN+rVV10", "starting_structure": "a calculated one from the Alexandria database"}, "values": {"electronic_permittivity": null, "refractive_index": null, "principal_refractive_indices": null, "birefringence": null, "reflectance_below_the_gap": null, "electronic_polarisability_Å3_per_formula_unit": null, "electronic_permittivity_tensor": null, "born_charges_e": null}, "ground_state": {"method": "r²SCAN+rVV10", "program": "dft", "energy_above_hull_meV_per_atom": 34, "magnetic_order": "none"}, "notes_on_the_results": {"notes": ["The numbers that follow are only as calculated, and are too unsure to count as results. The response to a field didn't converge with the k-points of our usual mesh, and no finer one was run.", "Electronic permittivity ε∞, with the ions held: 16.73 in the plane of a and b and 7.52 along c, with a mean of 13.66. Well below the gap and above the vibrations, the mean gives a refractive index of 3.695, and the birefringence is 1.348, with the lower index for a field along c.", "Born charges in e, as means over directions, with their range over an element's sites: W −2.13 to −1.07, Mo −2.57, Te +1.06 to +1.29, Se +0.54.", "Where the gap without exact exchange is narrow or closed, as it is here, HSE06's electronic permittivity can be far off.", "Spin–orbit coupling more than halves the gap in r²SCAN+rVV10, so these values, which leave it out, may be far off.", "The remaining notes are on the crystal's structure and ground state.", "In r²SCAN+rVV10, a gap as narrow as this crystal's is often half the real one, or less."]}, "run_times": {"this_property": ["HSE06 single point (12 atoms, 49 k-points): 28 s on 16 vCPUs (Intel Xeon).", "HSE06 DFPT permittivity and Born charges with their ground state (12 atoms, 49 k-points): 16 min on 32 vCPUs (Intel Xeon).", "Together these used 8.4 vCPU-hours."]}}